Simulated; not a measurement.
{"fragment": "SiH3CH3", "formula": "SiCH6", "covered_by": "I*, 7 in the cell, or 5.6 a nm²", "face": "tetragonal MoSi₂(112)", "about": "Part of a network of reactions for the thermal atomic layer deposition of MoSi2 on itself. The slab was cut from the crystal at rev-vdW-DF2's lattice (a = 3.215, c = 7.867 Å), and is 8.3 Å thick, with its lowest 57% of atoms held and Si outermost. In rev-vdW-DF2 it had the lowest surface energy of 19 endings of 9 low-index faces that aren't polar, each in its smallest cell, at chemical potentials midway between those of the film's equilibria with its two neighbouring solids. In rev-vdW-DF2's tests of this slab with Cl, CO and an adatom, a finer k-mesh than the energies' moved an energy of adsorption by up to 0.02 eV (1.8%), a wider cell (where the site was the same) by 0.03 eV (2.3%), and more held layers by 0.09 eV (7.4%), where the percentages are of those energies' mean size. Its outer atoms shift off their symmetric places, in patterns that lie within 0.02 eV a cell of one another. The film is taken to be this form of the crystal, though it may grow in another, or be amorphous.", "method": "Plane-wave PAW DFT in our DFT code. rev-vdW-DF2 made the structures and vibrations, from starts that learned potentials proposed, and r²SCAN+rVV10, optB88-vdW and RPBE are single points on those structures. optB88-vdW is close kin to rev-vdW-DF2, so their agreement shows little. RPBE has no dispersion, so it binds large fragments too weakly, to the slab and to each other. A star marks what is adsorbed. Energies are electronic, with no zero-point energy unless they say so. PET-MAD ran with D3 dispersion. The slab is Mo24Si60, with its lowest 48 atoms held, in a cell of 1.24 nm² by 30 Å, with a dipole correction. Its k-mesh is 2×2 shifted for structures and 3×3 for energies, which are extrapolated from a Gaussian smearing of 0.2 eV. Each energy had a search for lower electronic states. rev-vdW-DF2's also tested for a magnet, and the other methods have spin only where it found one. In a bond or a structure the slab's atoms are marked (s) and the layer's (l), and z is from the slab's highest atom under the layer alone. Atoms count as bonded within 1.22 times the sum of their covalent radii plus 0.1 Å, and hollows of different stacking aren't told apart. Wavenumbers are with the slab held still, so by the reduced mass the stretch of a bond to one of its atoms is too low, by up to about half where that atom is much the lighter. The layer is held still too, so the stretch of a heavy atom's bond to one of its light atoms can be several times too low. The layer's copies are spectators, and whatever the equation names is added to them. Every structure has that same count, which stay whole on the slab but are arranged anew, and its energy is taken against the layer alone, as its own search arranged it, which needn't be the lowest way. What is added can squeeze the spectators into the rest of a small cell, which can cost more than on a wide face at this coverage. Only a metal atom that is added, bare or in a complex, may bond to spectators, and not if one of its ligands is their like. Any other bond to one counts as another species, and so as another step. Whether such a layer would form, or last at a process's temperature, isn't tested here.", "the_layer_alone_in_rev-vdW-DF2": {"copies_by_their_bonds": {"I to 1 Si": 6, "I to 1 Mo and 2 Si": 1}, "it_rebuilds_the_face": "It moves atoms of the slab by up to about 1.0 Å."}, "known_errors": ["Against 9 binding energies of H, O and small molecules on Ru, Rh and Ir, derived from measurements, the mean absolute error was 0.33 eV (29% of the mean size) in rev-vdW-DF2, 0.49 (43%) in r²SCAN+rVV10, 0.33 (29%) in optB88-vdW and 0.29 (25%) in RPBE. In rev-vdW-DF2, all of them were too strong. RPBE's error is mostly that of NH₃ and two alkanes, which it binds too weakly or not at all. In rev-vdW-DF2, 7 differences between them of over 0.2 eV (0.61 on average) were 25% off, and 100% had the right sign. So rev-vdW-DF2 missed our pass mark (0.2 eV and 25%, with differences under 50% off and 85% right in sign). Trends between faces are barely tested. No measured case had a halogen, a precursor or a large ligand, or was on Mo or a compound.", "That check is of clean faces. Among spectators only two values were checked, water's binding among O on Ru and CO's barrier to burning among O on Rh (with 0.44 of a layer, against the measured 0.5), and the mean absolute error was 0.18 eV (20% of the mean size) in rev-vdW-DF2, 0.33 (37%) in r²SCAN+rVV10, 0.18 (21%) in optB88-vdW and 0.27 (30%) in RPBE. These are too few for a pass.", "A lower arrangement may exist. A fragment that is no step's reactant has seldom had such a start.", "Of 161 random states and tops on covered faces, a search twice as long from another seed found one lower by over 0.1 eV for 29 (18%), by 1.12 eV at most, and only a higher one for 25. It found one for 1 of the 2 that had none.", "In 14 random cases with no spin in the narrower cells, VASP's r²SCAN+rVV10 gave the saddles' heights over their two ends within 0.008 eV of this program's on average (1.0% of their mean size), and 0.04 eV at worst."], "search": "The learned potential PET-MAD relaxed 112 starts, and then 64 changes to the lowest. The starts brought the free molecule down onto the layer or into a hole in it, or took its poses from the clean face, so a lower form may lie behind a barrier. Some were set aside, as one of the slab's atoms left its site (11 starts). Another learned potential relaxed the lowest again. DFT relaxed 6 of the proposed structures.", "reaction": "SiH3CH3(g) → SiH3CH3*", "its_energy_eV": {"covered": {"rev-vdW-DF2": -0.28, "r²SCAN+rVV10": -0.32, "optB88-vdW": -0.39, "RPBE": 0.27, "range": "0.66 eV, 210% of their mean size (0.11 eV without RPBE)", "signs": "differ, but only by RPBE's"}, "clean": {"rev-vdW-DF2": -0.32, "r²SCAN+rVV10": -0.32, "optB88-vdW": -0.38, "RPBE": 0.14}}, "rise_from_the_clean_face_eV": {"rev-vdW-DF2": 0.03, "r²SCAN+rVV10": 0.0, "optB88-vdW": -0.01, "RPBE": 0.13, "range": "0.14 eV, of values near zero (0.04 eV without RPBE)", "signs": "too near zero to tell"}, "in_rev-vdW-DF2": {"bonded": "it lies clear of the slab", "bonded_on_the_clean_face": "no bond to the slab", "bonds_to_the_slab_Å": "none, and the nearest contact is 3.92 Å", "own_bonds_Å": {"C1–H2": 1.1, "C1–H3": 1.1, "C1–H4": 1.1, "C1–Si5": 1.88, "Si5–H6": 1.5, "Si5–H7": 1.49, "Si5–H8": 1.5}, "bader_charge_e": -0.03, "bader_charges_e": {"C1": -0.71, "H2": 0.01, "H3": 0.01, "H4": 0.01, "Si5": 2.66, "H6": -0.67, "H7": -0.67, "H8": -0.67}, "work_function_eV": {"the_layer_alone": 5.22, "with_it": 5.19}, "wavenumbers_cm-1": "45 56 62 85 106 169 273 508 515 678 851 852 904 913 928 1239 1413 1415 2144 2145 2153 2942 3016 3021", "to_the_nearest_spectators_Å": ["Si5–I(l) 3.95", "Si5–I(l) 3.97", "Si5–I(l) 4.22"], "structure_Å": "C1 0.00 0.00 4.73; H2 -1.00 0.11 4.29; H3 -0.12 -0.06 5.82; H4 0.42 -0.96 4.39; Si5 1.11 1.44 4.26; H6 2.47 1.26 4.86; H7 1.26 1.55 2.78; H8 0.54 2.72 4.77; I(l) 3.22 -1.30 2.35; I(l) -2.08 2.71 2.28; I(l) 1.91 5.05 2.22"}, "notes_on_the_results": {"doubts": ["SiH3CH3*, with the layer, moves an atom of the slab by about 0.99 Å, so it doesn't simply lie on the face as that was cut."]}, "run_times": ["a search for a fragment's layers with the learned potential PET-MAD (102 atoms): 2,400 s on 16 vCPUs (AMD EPYC).", "anneals by molecular dynamics, and relaxations with a learned potential, and not DFT (91 atoms): 99 s on one shared H100.", "relaxations with a learned potential, and not DFT, 2 runs (91 to 99 atoms): 2 s each on one shared H100.", "rev-vdW-DF2 relaxation of a slab in our DFT code, 10 runs (91 to 99 atoms): 82 to 435 s each on 16 vCPUs (AMD EPYC, Intel Xeon).", "rev-vdW-DF2 single point on a slab in our DFT code, with a search for lower electronic states, 4 runs (91 to 99 atoms): 71 to 595 s each on 16 vCPUs (AMD EPYC, Intel Xeon).", "a search for a fragment's poses with the learned potential PET-MAD (92 atoms): 334 s on 16 vCPUs (AMD EPYC).", "a search for a fragment's poses among spectators with the learned potential PET-MAD (99 atoms): 535 s on 16 vCPUs (Intel Xeon).", "r²SCAN+rVV10 single point on a slab in our DFT code, with a search for lower electronic states, 2 runs (91 to 99 atoms): 148 to 212 s each on 16 vCPUs (AMD EPYC, Intel Xeon).", "optB88-vdW single point on a slab in our DFT code, with a search for lower electronic states, 2 runs (91 to 99 atoms): 63 to 146 s each on 16 vCPUs (AMD EPYC, Intel Xeon).", "RPBE single point on a slab in our DFT code, with a search for lower electronic states, 2 runs (91 to 99 atoms): 56 to 129 s each on 16 vCPUs (AMD EPYC, Intel Xeon).", "rev-vdW-DF2 force constants of an adsorbate by finite differences in our DFT code, 2 runs (99 atoms): 478 to 540 s each on 16 vCPUs (AMD EPYC, Intel Xeon)."]}